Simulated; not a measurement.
{"formula": "Mg6Rh2Pt", "space_group": "P4_2/mnm", "property": "relaxed structure and formation energy", "method": {"name": "r²SCAN", "program": "our DFT code", "known_error": "On alloys and other crystals with few anions or none in our tests, it missed measured formation enthalpies by 0.05 eV per atom and volumes by 1.5% on average. Its competing phases and elements may have used any of our builds. Put on one zero, their energies agreed within 0.13 meV per atom in nine of ten, but about one magnetic run in fifty ended in another state."}, "notes": ["A learned potential took the relaxation's first steps, and DFT finished it. No distortion of lower symmetry was looked for, except any that an order of spins or orbitals brings, so the crystal may be unstable against one.", "The values with spin–orbit coupling rest on a further run, with no atom moved. All the others leave it out. In our tests on six compounds, our DFT code and VASP differed by 0.01 eV per atom on average in the coupling's effect on the formation energy.", "The hull is built from a list of measured and predicted phases of these elements, in the same method. Most of those were relaxed by a learned potential and then loosely by DFT, which in a few left the potential's cell as it was.", "In our tests the cohesive energies of 22 transition metals missed by 0.4 eV per atom on average, and a compound carries its elements' errors in proportion.", "The states at the Fermi level are averaged over about 0.1 eV.", "A label such as Mg1 counts that element's sites, in the structure's order.", "The formation energy is relative to hcp Mg, fcc Rh and fcc Pt.", "Our list of phases has no other structure of this formula, so none was compared."], "structure": {"cell": {"a": 8.374, "c": 4.35}, "sites": [["Mg", "4f", 0.3727, 0.3727, 0], ["Mg", "8i", 0.0296, 0.3126, 0], ["Rh", "4g", 0.2994, 0.7006, 0], ["Pt", "2a", 0, 0, 0]], "relaxed_in": "r²SCAN", "before_relaxation": {"source": "a calculated one from the Alexandria database", "space_group": "P4_2/mnm", "cell": {"a": 8.461, "c": 4.358}, "sites": [["Mg", "4f", 0.3717, 0.3717, 0], ["Mg", "8i", 0.0289, 0.3127, 0], ["Rh", "4g", 0.2988, 0.7012, 0], ["Pt", "2a", 0, 0, 0]]}}, "values": {"formation_energy_eV_per_atom": -0.47, "energy_above_hull_meV_per_atom": 62, "cohesive_energy_eV_per_atom": 3.45, "band_gap_eV": 0.0, "states_at_fermi_level_per_eV_per_atom": 0.44, "unenhanced_sommerfeld_coefficient_mJ_per_K2_per_mol_of_atoms": 1.05, "density_g_per_cm3": 5.95, "volume_Å3_per_atom": 16.95, "magnetic_order": "none", "formation_energy_with_spin_orbit_eV_per_atom": -0.458, "band_gap_with_spin_orbit_eV": 0.0, "states_at_fermi_level_with_spin_orbit_per_eV_per_atom": 0.46, "dimensions_of_bonding": 3, "is_polar": false, "nearest_neighbours_Å": {"Mg–Pt": 2.63, "Mg–Rh": 2.76}, "neighbours": {"Mg1": "2 Pt at 2.65 Å, 4 Rh (2 at 2.81 and 2 at 2.98 Å) and 7 Mg (2 at 2.92, 4 at 2.98 and 1 at 3.02 Å)", "Mg2": "1 Pt at 2.63 Å, 3 Rh (1 at 2.76 and 2 at 2.77 Å) and 8 Mg at 2.92 to 3.18 Å", "Rh": "10 Mg at 2.76 to 2.98 Å", "Pt": "8 Mg (4 at 2.63 and 4 at 2.65 Å) [cube]"}, "shortest_distances_of_other_pairs_Å": {"Rh–Pt": 3.22}, "lowest_mixture_of_other_formulas": [{"formula": "Mg2Rh", "space_group": "I4/mmm", "share_of_atoms": 0.667, "formation_energy_eV_per_atom": -0.429, "structure_is_from": "the Materials Project"}, {"formula": "Mg2Pt", "space_group": "I4/mcm", "share_of_atoms": 0.333, "formation_energy_eV_per_atom": -0.739, "structure_is_from": "the Materials Project"}], "energy_above_that_mixture_meV_per_atom": 62}, "notes_on_the_results": {"notes": ["No lower state came from starting with parallel or opposed spins."]}, "run_times": {"relaxation_and_ground_state": ["The learned potential PET-MAD, first guess at the structure, which DFT may not use (18 atoms): 16 s on 4 vCPUs (AMD EPYC).", "Our DFT code, r²SCAN single point, 6 runs (18 atoms): from 14 s (108 k-points, light settings) to 28 s (108 k-points, spin-polarised, light settings) on 4 vCPUs (Intel Xeon), summing to 2.2 min.", "Our DFT code, r²SCAN single point, 6 runs: from 15 s (18 atoms, 300 k-points) to 55 s (36 atoms, 54 k-points, spin-polarised, light settings) on 16 vCPUs (Intel Xeon), summing to 3.3 min.", "Our DFT code, r²SCAN relaxation, 2 runs (18 atoms): 15 s (300 k-points, 4 steps) and 20 s (160 k-points, 5 steps) on 16 vCPUs (Intel Xeon).", "Our DFT code, r²SCAN single point with band energies (18 atoms, 160 k-points, bands at 84 k-points): 17 s on 16 vCPUs (Intel Xeon).", "Our DFT code, r²SCAN single point with density of states (18 atoms, 64 k-points, 512-point k-mesh for the density of states): 18 s on 16 vCPUs (Intel Xeon).", "Our DFT code, r²SCAN+SOC single point with density of states (18 atoms, 64 k-points, 512-point k-mesh for the density of states): 55 s on 16 vCPUs (Intel Xeon).", "Together these used 96 vCPU-minutes."]}}